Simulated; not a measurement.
{"formula": "Rb2K2Sb2O5", "space_group": "Cm", "property": "band gap", "method": {"name": "HSE06, without phonons or spin–orbit coupling, but for the values that name the coupling", "program": "dft", "known_error": "In our tests on crystals other than halides to which it gave 4 to 6 eV, HSE06 missed 14 measured band gaps by 0.4 eV on average, nearly always too narrow, and 28 edges of absorption by as much, either way."}, "notes": ["HSE06's band edges were sought on its k-mesh, at points where the ground state's bands lie at or near their edges, and where its own levels pointed to a narrower gap. So a place that symmetry doesn't fix is usually taken from those bands, and is only rough.", "The change that spin–orbit coupling makes to the gap is from HSE06 made self-consistent with it.", "Coordinates of k are in the reciprocal axes of the conventional cell."], "values": {"band_gap_eV": 4.14, "gap_type": "indirect", "valence_top_at": "Γ", "conduction_bottom_at": "near k = (0.29, 0.29, −0.49)", "least_direct_gap_eV": 4.23, "least_direct_gap_at": "Γ", "band_gap_with_spin_orbit_eV": 4.12, "least_direct_gap_with_spin_orbit_eV": 4.22}, "structure": {"cell": {"a": 9.935, "b": 6.543, "c": 7.689, "beta": 97.77}, "sites": [["Rb", "2a", 0, 0, 0], ["Rb", "2a", 0.3282, 0, 0.3594], ["K", "2a", -0.003, 0, 0.5054], ["K", "2a", 0.6607, 0, 0.6454], ["Sb", "2a", 0.3579, 0, 0.8433], ["Sb", "2a", 0.6617, 0, 0.1909], ["O", "2a", 0.5545, 0, 0.9512], ["O", "4b", 0.0803, 0.2756, 0.2969], ["O", "4b", 0.3745, 0.2265, 0.6907]], "relaxed_in": "r²SCAN", "starting_structure": "a calculated one from the Open Quantum Materials Database"}, "ground_state": {"method": "r²SCAN", "program": "dft", "energy_above_hull_meV_per_atom": 14, "band_gap_eV": 3.44, "band_gap_with_spin_orbit_eV": 3.41, "magnetic_order": "none"}, "run_times": {"this_property": ["HSE06 single point with band energies, 2 runs (11 atoms): 5 s (18 k-points, bands at 1 k-point) and 12 s (30 k-points, bands at 8 k-points) on 16 vCPUs (AMD EPYC).", "HSE06+SOC single point with band energies (11 atoms, 18 k-points, bands at 1 k-point): 53 s on 16 vCPUs (AMD EPYC).", "Together these used 19 vCPU-minutes."]}}